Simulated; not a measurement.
{"formula": "GdPt", "space_group": "Pnma", "property": "relaxed structure and ground state", "method": {"name": "rVV10", "program": "VASP 6.6.1", "in_general": "The crystal is relaxed with density functional theory in VASP, a plane-wave PAW code, using rVV10, a nonlocal van der Waals functional, with spin. DFT starts from a learned potential's guess (PET-MAD or PET-OMat) where that lies near the starting structure, and from the starting structure too where the guess goes far. A few collinear magnetic orders are tried wherever a moment survives, and the relaxation keeps the starting symmetry unless such an order lowers it. All this is at 0 K, for perfectly ordered crystals, without zero-point energy, spin–orbit coupling or a Hubbard U. VASP gives the energies, forces and stresses, and our own optimiser moves the atoms and the cell, with the stress corrected for the finite cutoff."}, "caution": "Some of these results are doubtful; see the notes after them.", "structure": {"cell": {"a": 7.213, "b": 4.568, "c": 5.691}, "sites": [["Gd", "4c", 0.1827, 0.25, 0.1439], ["Pt", "4c", 0.0452, 0.25, 0.6598]], "relaxed_in": "rVV10", "starting_structure": "a measured one from the Crystallography Open Database", "before_relaxation": {"space_group": "Pnma", "cell": {"a": 7.164, "b": 4.458, "c": 5.574}, "sites": [["Gd", "4c", 0.185, 0.25, 0.144], ["Pt", "4c", 0.04, 0.25, 0.653]]}}, "values": {"volume_Å3_per_atom": 23.44, "density_g_per_cm3": 12.48, "formation_energy_eV_per_atom": -1.253, "band_gap_eV": 0.0, "magnetic_order": "ferromagnetic", "net_spin_moment_μB_per_formula_unit": 7.14, "largest_atomic_spin_moment_μB": 6.96}, "measured": ["Measured at an unlisted temperature: a = 7.164 Å, b = 4.458 Å and c = 5.574 Å (Acta Crystallographica 14, 946, 1961; COD 2310168). The relaxed volume is 5.3% larger. In the measured cell, the relaxed fractional coordinates put every atom within 0.06 Å of its measured place."], "notes_on_the_results": {"notes": ["Relaxed GdPt: space group Pnma, 8 atoms in the primitive cell, 23.44 Å³ per atom, 12.48 g/cm³", "Neighbours: Gd has 7 Pt at 2.93 to 3.13 Å and 8 Gd (4 at 3.78, 2 at 3.80 and 2 at 3.85 Å). Pt has 7 Gd at 2.93 to 3.13 Å and 2 Pt at 2.99 Å.", "Formation energy: −1.253 eV per atom, from hcp Gd (space group P6_3/mmc, antiferromagnetic in rVV10, unlike the real metal) and fcc Pt (space group Fm-3m).", "Magnetism: undecided, since the lowest states are too close to rank with confidence. One has opposed spins and no net moment, and the results here are for another, which is ferromagnetic, with a net moment of 7.14 μB per formula unit (μ₀M = 1.774 T). The moments within atomic spheres, whose radii are about 0.4 of each atom's shortest bond and so grow with it, are Gd 6.96 μB.", "This is the lowest state found from 13 collinear starts. On the structure relaxed from parallel spins, rougher runs with fewer k-points give the states these energies in meV per Gd, by the share of Gd–Gd pairs that are opposed: 2/3 at 3.78 Å, half at 3.85 Å and none at 5.70 Å, −1.8; 2/3 at 3.78 Å, half at 3.85 Å and all at 5.70 Å, −1.3; 2/3 at 3.78 Å, all at 3.85 Å and none at 5.70 Å, −0.1; parallel, 0; all at 3.78 Å, none at 3.85 Å and none at 5.70 Å, +0.2. With each relaxed and with the full k-points, the best other state lies 0.5 meV per Gd higher. The list leaves out further states, from +0.1 up.", "Band gap (rVV10): none, so it is a metal. The density of states at the Fermi level, averaged over about 0.1 eV, is 0.67 per eV per atom. Its spin polarisation is 9%, in favour of the minority spin."]}, "run_times": {"this_calculation": ["VASP, rVV10 single point, 12 runs (8 atoms, spin-polarised): from 1.8 min (24 k-points, light settings) to 7.8 min (240 k-points) on 16 vCPUs, summing to 45 min.", "VASP, rVV10 single point, 9 runs (16 atoms, spin-polarised): from 4.2 min (72 k-points, light settings) to 9.1 min (120 k-points) on 32 vCPUs, summing to 57 min.", "The learned potential PET-OMat, finite-difference Hessian to precondition DFT's relaxation, 3 runs: from 8 s (8 atoms) to 10 s (16 atoms) on 4 vCPUs, summing to 28 s.", "VASP, rVV10 relaxation, 2 runs (8 atoms, spin-polarised): 16 min (240 k-points, 3 steps) and 28 min (96 k-points, 5 steps) on 16 vCPUs.", "VASP, rVV10 relaxation (16 atoms, 120 k-points, spin-polarised, 3 steps): 23 min on 32 vCPUs (AMD EPYC).", "VASP, rVV10 single point with band energies (8 atoms, 240 k-points, bands at 138 k-points, spin-polarised): 9.8 min on 16 vCPUs (AMD EPYC).", "Together these used 69 vCPU-hours."]}}